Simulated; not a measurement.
{"stack_from_the_bottom_up": "Mo(110) | Hf-terminated Hf2Si(110)", "subject": "The electrical resistance and the adhesion of a clean, sharp join of two conductors, as at the floor of a via in a chip's wiring.", "series": ["Sharp joins with Mo(110) (what changes is the other conductor, and with it the match of the lattices)", "Sharp joins with Hf-terminated Hf2Si(110) (what changes is the other conductor, and with it the match of the lattices)"], "method": {"structure": "Plane-wave PAW r²SCAN in our DFT code, at 0 K, with a smooth cutoff centred on 450 eV and no spin–orbit coupling. The slab has 94 atoms and 71 Å², with vacuum beyond it and a dipole correction. Its crystals share one plane lattice, at which each bulk was relaxed along the normal. Each lead's outer planes keep that bulk's spacing, and the upper ones move as one block. The rest was relaxed with 12 k-points in the plane and 0.2 eV of Gaussian smearing, without spin.", "search": "The learned potentials PET-MAD-XS and PET-MAD proposed forms, in 990 relaxations and short anneals. Those varied each crystal's translation and twin, and the number of each lead's atoms at its face (by whole formula units), which come from or go to its bulk. The first, independent searches ended 0.00 and 0.07 J/m² over PET-MAD's lowest, and others went on from their forms, so a lower one may well exist. r²SCAN relaxed 4 forms, and the lowest that kept both leads' crystals whole is given. The faces, their terminations and orientation, and the repeat were chosen, and not searched. The interfaces were kept sharp, so mixing and reaction weren't tried.", "resistance": "Landauer transmission at zero bias between two semi-infinite perfect crystals, from plane-wave PAW DFT in our DFT code, in r²SCAN, PBEsol, LAK (the meta-GGA of Lebeda, Aschebrock and Kümmel) and PBEsol+SOC (with spin–orbit coupling), all on one structure. The junction's potential comes from a slab of 189 atoms, with about 15 Å or more of each crystal, k-points that span 38 Å or more, a Gaussian smearing of 0.1 eV and no search for lower electronic states. Each crystal's potential comes from a bulk run of its own. The plane waves fade out smoothly around 450 eV in r²SCAN, 300 eV in PBEsol, 570 eV in LAK and 300 eV in PBEsol+SOC. The conductance per area, G, is averaged over the electrons' energies at 300 K, with the atoms at rest, and is summed over 74 inequivalent k-points in r²SCAN, on a fixed mesh of 18×8. With G₁ and G₂ the perfect crystals' ballistic conductances, the specific resistance is 1/G − (1/G₁ + 1/G₂)/2, a formula that takes the arriving electrons' directions to be randomised. 1 fΩ m² is 10⁻¹⁵ Ω m².", "adhesion": "The work of adhesion parts two materials. A bare lead is left with a perfect, pure face, for which any atoms come from or go to its bulk. Each half keeps the stack's plane lattice, and was shaken and relaxed by r²SCAN, with no search for reconstructions. The energies are single points with 26 k-points and 0.15 eV of smearing, extrapolated to none, each with a search for lower electronic states, which tries other magnetic orders in r²SCAN only. PBEsol and RPBE use r²SCAN's structures, scaled evenly to their own mean volume of the two leads."}, "checks_and_errors": {"resistance": "This method missed its lab check. On sharp joins of 27 pairs of elemental metals, the main method differed from the resistances measured in cold, mostly sputtered multilayers by a factor of 1.8 on average, with 16 too high, and several off by over threefold. A magnet counted by a quarter of the sum of its two spins' resistances. Without the 4 pairs that mix most in those samples the mean factor was 1.6. Where two pairs' measurements differ by over 75%, it ordered them rightly 83% of the time. Through a layer of h-BN it was many orders of magnitude under the one measurement, whose transferred sheet may not have been in clean contact. We found no usable measurement for a conducting liner, a residue or a compound's join. As a second code, SIESTA with TBtrans repeated 88 of our smaller junctions in PBEsol, on the same structures and by the same formula. Of those, 53 had a liner or residue, and 81 were drawn at random. It gave no result on 2 more. It hadn't finished 2 more. Our DFT code's whole resistance differed from SIESTA's by a median 1.9%, and by at most 17%.", "adhesion": "Works of adhesion missed our lab check, on 12 similar pairs, nearly all with Cu. Clean cells at 0 K differed from the measurements, most of which were made hot, by 99% of their size on average (10 too high).", "our_tests_of_these_stacks": "In 12 stacks, longer leads with refined k-points moved the resistance by under 4%, but by 9% through graphene. In eight, denser k-points moved the work by under 1%. Relaxing 4 Å more of each lead moved the work by up to 3%, and the resistance by up to 4% in six joins and by 5, 9 and 21% through three crystalline films. In 12 joins drawn at random, a search of twice the effort from another seed found a form over 0.01 J/m² lower once, by 0.02 J/m². Another orientation can change both values far more. ", "limits": "A real join is often rough, mixed or contaminated. A small repeat has no widely spaced misfit dislocations, and fixes the crystals' orientation and strain."}, "layers_in_r²SCAN": {"lower Mo": {"crystal": "bcc", "surface_cells": 10, "principal_strains_in_the_plane_percent": [1.0, 0.3], "strain_along_the_normal_percent": -0.6}, "upper Hf2Si": {"crystal": "CuAl2 type", "surface_cells": 3, "principal_strains_in_the_plane_percent": [-0.3, -1.0], "strain_along_the_normal_percent": 0.4, "least_angle_between_its_closest_rows_and_those_of_the_crystal_below_deg": 0}, "atoms_added_to_the_lower_and_the_upper_lead's_perfect_face": [-4, 0]}, "resistance": {"by_method": {"r²SCAN": {"specific_resistance_fOhm_m2": 4.73, "conductance_per_fOhm_m2": 0.1436, "perfect_crystal's_ballistic_conductance_per_fOhm_m2": {"lower Mo": 1.13, "upper Hf2Si": 0.279}, "percent_of_channels_reflected": {"lower Mo": 87.3, "upper Hf2Si": 48.6}, "percent_that_must_reflect_for_want_of_a_channel_at_the_same_wavevector_of_this_cell": {"lower Mo": 75.0, "upper Hf2Si": 0.0}, "change_in_the_resistance_on_every_other_k_point_percent": 2.1}, "PBEsol": {"specific_resistance_fOhm_m2": 4.23, "conductance_per_fOhm_m2": 0.1573, "perfect_crystal's_ballistic_conductance_per_fOhm_m2": {"lower Mo": 1.18, "upper Hf2Si": 0.293}, "percent_of_channels_reflected": {"lower Mo": 86.6, "upper Hf2Si": 46.3}, "percent_that_must_reflect_for_want_of_a_channel_at_the_same_wavevector_of_this_cell": {"lower Mo": 75.0, "upper Hf2Si": 0.0}, "change_in_the_resistance_on_every_other_k_point_percent": 1.4}, "LAK": {"specific_resistance_fOhm_m2": 5.0, "conductance_per_fOhm_m2": 0.136, "perfect_crystal's_ballistic_conductance_per_fOhm_m2": {"lower Mo": 1.09, "upper Hf2Si": 0.263}, "percent_of_channels_reflected": {"lower Mo": 87.5, "upper Hf2Si": 48.4}, "percent_that_must_reflect_for_want_of_a_channel_at_the_same_wavevector_of_this_cell": {"lower Mo": 76.0, "upper Hf2Si": 0.0}, "change_in_the_resistance_on_every_other_k_point_percent": 1.8}, "PBEsol+SOC": {"specific_resistance_fOhm_m2": 4.34, "conductance_per_fOhm_m2": 0.1539, "perfect_crystal's_ballistic_conductance_per_fOhm_m2": {"lower Mo": 1.16, "upper Hf2Si": 0.29}, "percent_of_channels_reflected": {"lower Mo": 86.7, "upper Hf2Si": 47.0}, "percent_that_must_reflect_for_want_of_a_channel_at_the_same_wavevector_of_this_cell": {"lower Mo": 75.0, "upper Hf2Si": 0.0}, "change_in_the_resistance_on_every_other_k_point_percent": 1.4}}, "range_across_methods_as_percent_of_their_mean": 16.9, "what_it_adds_to_a_via_of_10_by_10_nm_in_r²SCAN_ohm": 47.3, "specific_resistance_if_the_join_scattered_every_electron_at_random_from_r²SCAN's_leads_fOhm_m2": 2.23}, "adhesion": {"lower Mo | upper Hf2Si": {"work_of_adhesion_J_m2": {"r²SCAN": 4.34, "PBEsol": 4.54, "RPBE": 3.77}, "work_functions_of_the_parted_faces_in_r²SCAN_eV": {"lower half": 4.5, "upper half": 2.96}}}, "with_copper_for_comparison": {"Cu(111) | Mo(110)": {"specific_resistance_fOhm_m2": {"r²SCAN": 1.46, "PBEsol": 1.39, "LAK": 1.53}, "work_of_adhesion_J_m2": {"r²SCAN": 3.58, "PBEsol": 3.82, "RPBE": 2.85}}, "Cu(111) | Hf-terminated Hf2Si(110)": {"specific_resistance_fOhm_m2": {"r²SCAN": 3.8, "PBEsol": 3.64, "LAK": 3.89, "PBEsol+SOC": 3.66}, "work_of_adhesion_J_m2": {"r²SCAN": 3.11, "PBEsol": 3.28, "RPBE": 2.42}}}, "bonds_and_charges_in_r²SCAN": {"lower Mo | upper Hf2Si": {"spacing_of_the_two_first_layers_A": 0.79, "their_ranges_of_heights_A": [0.05, 0.07], "pairs_of_the_two_materials": {"Mo-Si": {"shortest_A": 2.5, "within_3.07_A": {"per_nm2": 16.9, "mean_A": 2.55}}, "Mo-Hf": {"shortest_A": 2.93, "within_3.48_A": {"per_nm2": 39.4, "mean_A": 3.13}}}, "atoms_at_the_interface": {"lower Mo": {"Mo": {"atoms": 6, "mean_hirshfeld_moment_muB": 0.0}}, "upper Hf2Si": {"Hf": {"atoms": 3, "mean_hirshfeld_moment_muB": 0.0}}}}, "the leads' deeper relaxed planes": {"lower Mo": {"Mo": {"atoms": 20, "mean_hirshfeld_moment_muB": 0.0}}, "upper Hf2Si": {"Hf": {"atoms": 12, "mean_hirshfeld_moment_muB": 0.0}, "Si": {"atoms": 6, "mean_hirshfeld_moment_muB": 0.0}}}}, "notes": ["r²SCAN found moments of up to 0.4 μB in the stack and 0.4 μB in the upper half, counting the slab's far faces. The other methods' single points lost them, so those moments may be an artefact of r²SCAN."], "structure": {"about": "The relaxed slab. Its first 20 atoms and its next 21 are perfect crystal, which the lower and the upper lead continue.", "cell_A": [[5.2669, 0.0, 0.0], [-2.3111, 13.4922, 0.0], [0.0, 0.0, 35.0]], "atoms_A": [["Mo", -1.849, 10.794, 8.715], ["Mo", 0.553, 12.143, 8.715], ["Mo", 0.0, 0.0, 8.715], ["Mo", 2.402, 1.349, 8.715], ["Mo", -0.462, 2.698, 8.715], ["Mo", 1.94, 4.048, 8.715], ["Mo", -0.924, 5.397, 8.715], ["Mo", 1.478, 6.746, 8.715], ["Mo", -1.387, 8.095, 8.715], ["Mo", 1.016, 9.445, 8.715], ["Mo", -0.417, 10.119, 6.5], ["Mo", 1.986, 11.468, 6.5], ["Mo", -0.879, 12.818, 6.5], ["Mo", 3.835, 0.675, 6.5], ["Mo", 0.97, 2.024, 6.5], ["Mo", 3.372, 3.373, 6.5], ["Mo", 0.508, 4.722, 6.5], ["Mo", 2.91, 6.072, 6.5], ["Mo", 0.046, 7.421, 6.5], ["Mo", 2.448, 8.77, 6.5], ["Hf", -0.363, 7.193, 22.722], ["Hf", 2.163, 2.695, 22.722], ["Hf", 2.378, 11.69, 22.722], ["Hf", -0.366, 10.149, 24.174], ["Hf", 2.16, 5.652, 24.174], ["Hf", 4.686, 1.154, 24.174], ["Hf", -0.36, 4.237, 24.174], ["Hf", -0.145, 13.231, 24.174], ["Hf", 2.381, 8.734, 24.174], ["Hf", -0.363, 7.193, 25.626], ["Hf", 2.163, 2.695, 25.626], ["Hf", 2.378, 11.69, 25.626], ["Si", -0.255, 11.69, 26.501], ["Si", 2.271, 7.193, 26.501], ["Si", 4.797, 2.695, 26.501], ["Si", 1.008, 9.442, 26.501], ["Si", 3.534, 4.944, 26.501], ["Si", 0.793, 0.447, 26.501], ["Hf", 3.641, 9.442, 27.376], ["Hf", 0.9, 4.944, 27.376], ["Hf", 3.426, 0.447, 27.376], ["Mo", 4.461, 1.034, 15.217], ["Mo", -0.134, 4.357, 15.217], ["Mo", 2.432, 5.798, 15.213], ["Mo", 2.445, 8.729, 15.26], ["Mo", -0.423, 10.156, 15.259], ["Mo", -0.413, 13.086, 15.213], ["Mo", 0.702, 12.167, 13.146], ["Mo", -2.186, 13.457, 13.106], ["Mo", 2.472, 1.398, 13.097], ["Mo", -0.46, 2.698, 13.149], ["Mo", 1.871, 3.998, 13.099], ["Mo", 4.215, 5.433, 13.105], ["Mo", 1.325, 6.722, 13.145], ["Mo", 3.829, 8.076, 13.169], ["Mo", 1.013, 9.445, 13.189], ["Mo", -1.803, 10.812, 13.169], ["Mo", 2.01, 11.452, 10.943], ["Mo", -0.841, 12.815, 10.929], ["Mo", 3.867, 0.683, 10.924], ["Mo", 0.98, 2.01, 10.907], ["Mo", 3.362, 3.387, 10.907], ["Mo", 0.474, 4.713, 10.924], ["Mo", 2.87, 6.073, 10.929], ["Mo", 0.02, 7.437, 10.942], ["Mo", 2.437, 8.768, 10.955], ["Mo", -0.408, 10.121, 10.956], ["Hf", 2.163, 2.696, 15.974], ["Hf", 2.267, 11.672, 16.047], ["Hf", -0.247, 7.212, 16.048], ["Si", 2.329, 7.204, 17.296], ["Si", 4.797, 2.696, 17.183], ["Si", -0.311, 11.681, 17.296], ["Si", 3.617, 4.931, 17.233], ["Si", 0.711, 0.461, 17.231], ["Si", 1.01, 9.442, 17.249], ["Hf", 0.976, 4.934, 18.022], ["Hf", 3.352, 0.457, 18.023], ["Hf", 3.643, 9.442, 18.079], ["Hf", 0.914, 7.898, 19.552], ["Hf", 3.436, 3.402, 19.528], ["Hf", -1.662, 12.405, 19.558], ["Hf", 0.891, 1.99, 19.528], ["Hf", 1.103, 10.986, 19.552], ["Hf", 3.68, 6.478, 19.559], ["Hf", 0.914, 4.94, 20.973], ["Hf", 3.413, 0.451, 20.973], ["Hf", 3.642, 9.442, 20.995], ["Si", 1.008, 9.442, 21.859], ["Si", 3.543, 4.937, 21.857], ["Si", 0.784, 0.454, 21.857], ["Si", 2.276, 7.188, 21.859], ["Si", 4.797, 2.696, 21.854], ["Si", -0.26, 11.695, 21.859]]}, "run_times": ["r²SCAN relaxation of a bulk crystal, in our DFT code (1 atoms): 4 s on 8 vCPUs (AMD EPYC).", "r²SCAN relaxation of a bulk crystal, in our DFT code (6 atoms): 24 s on 16 vCPUs (Intel Xeon).", "r²SCAN relaxation of the bulk crystals on their common plane lattice, in our DFT code (6 atoms): 125 s on 16 vCPUs (Intel Xeon).", "search for the stack's forms with the learned potentials PET-MAD-XS and PET-MAD, 4 runs (94 to 95 atoms): 300 to 936 s each on 16 vCPUs (Intel Xeon).", "r²SCAN relaxation of the stack, in our DFT code, 4 runs (94 to 96 atoms): 431 to 528 s each on 16 vCPUs (AMD EPYC, Intel Xeon).", "r²SCAN single point of a strained bulk crystal, in our DFT code (1 atoms): 46 s on 16 vCPUs (Intel Xeon).", "r²SCAN single point, in our DFT code, in which at least one calculation stopped for want of memory: 1,098 s on 16 vCPUs (AMD EPYC).", "r²SCAN single point, in our DFT code (94 atoms): 70 s on one H100.", "r²SCAN relaxation of one of the parted halves, in our DFT code, 3 runs (48 to 50 atoms): 101 to 337 s each on 16 vCPUs (AMD EPYC, Intel Xeon, Intel Xeon 6975P-C).", "r²SCAN single point, in our DFT code, 3 runs (48 to 50 atoms): 788 to 2,796 s each on 16 vCPUs (Intel Xeon, Intel Xeon 6975P-C).", "PBEsol relaxation of a bulk crystal, in our DFT code (1 atoms): 6 s on 8 vCPUs (AMD EPYC).", "PBEsol relaxation of a bulk crystal, in our DFT code (6 atoms): 25 s on 16 vCPUs (Intel Xeon).", "PBEsol single point, in our DFT code, 2 runs (48 to 50 atoms): 313 to 904 s each on 16 vCPUs (Intel Xeon, Intel Xeon 6975P-C).", "RPBE relaxation of a bulk crystal, in our DFT code (1 atoms): 6 s on 8 vCPUs (AMD EPYC).", "RPBE relaxation of a bulk crystal, in our DFT code (6 atoms): 29 s on 16 vCPUs (Intel Xeon).", "RPBE single point, in our DFT code, 2 runs (48 to 50 atoms): 341 to 934 s each on 16 vCPUs (AMD EPYC, Intel Xeon).", "PBEsol single point, in our DFT code (94 atoms): 25 s on one H100.", "RPBE single point, in our DFT code (94 atoms): 43 s on one H100.", "PBEsol single point of a strained bulk crystal, in our DFT code (1 atoms): 42 s on 16 vCPUs (Intel Xeon 6975P-C).", "RPBE single point of a strained bulk crystal, in our DFT code (1 atoms): 28 s on 16 vCPUs (AMD EPYC).", "r²SCAN transmission in our DFT code (189 atoms): 114 s on one H100.", "PBEsol transmission in our DFT code (189 atoms): 106 s on one H100.", "LAK transmission in our DFT code (189 atoms): 148 s on one H100.", "PBEsol+SOC transmission in our DFT code (189 atoms): 446 s on one H100."]}